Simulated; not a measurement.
{"formula": "V8CrMn2", "space_group": "C2/m", "property": "Bader charges", "method": {"name": "r²SCAN, with Bader's analysis of the density", "program": "our DFT code", "known_error": "In our tests on over 100 crystals, our DFT code's and VASP's mean charges of an element differed by 0.01 e in the median, and by about 0.3 e at most, in perchlorates, where our DFT code's match a calculation with all the electrons."}, "notes": ["Sites are numbered by element in the order of the structure's list, and are given only where an element's atoms differ by 0.05 e or more.", "A Bader charge is not an oxidation state: in a salt it's usually smaller, and in an alloy it also counts how the atoms share the space.", "Our own script averages the atoms' charges, and gives any maximum of the density on a bond between two like atoms of a non-metal or metalloid to those atoms.", "Electrons between the atoms, as in an electride, count as an atom's unless the density has a maximum there.", "The remaining notes are on the crystal's structure and ground state.", "r²SCAN puts the magnetic metals Cr, Fe and Co too low in energy beside many of their compounds, so one that has been made can seem unstable, most of all where that element is among its competing phases.", "r²SCAN can give a metal moments that are too large, or that the real one lacks, and can choose the wrong order."], "structure": {"cell": {"a": 14.989, "b": 2.952, "c": 6.655, "beta": 106.16}, "sites": [["V", "4i", 0.0914, 0, 0.4566], ["V", "4i", 0.183, 0, 0.9089], ["V", "4i", 0.3671, 0, 0.821], ["V", "4i", 0.4551, 0, 0.2668], ["Cr", "2a", 0, 0, 0], ["Mn", "4i", 0.2724, 0, 0.3636]], "relaxed_in": "r²SCAN", "starting_structure": "a calculated one from the Alexandria database"}, "values": {"mean_charges_e": {"V": 0.23, "Cr": -0.62, "Mn": -0.63}, "charges_of_unlike_sites_e": {"V1": 0.22, "V2": 0.23, "V3": 0.3, "V4": 0.19}, "mean_basin_volumes_Å3": {"V": 12.2, "Cr": 14.2, "Mn": 14.7}}, "ground_state": {"method": "r²SCAN", "program": "our DFT code", "energy_above_hull_meV_per_atom": 48, "magnetic_order": "antiferromagnetic"}, "run_times": {"this_property": ["Our DFT code, r²SCAN single point with Bader charges (11 atoms, 756 k-points, spin-polarised): 1.9 min on 16 vCPUs (AMD EPYC)."]}}